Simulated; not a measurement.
{"material": "amorphous SiO₂/largely crystalline HfO₂ with an oxide layer of 75% Zr and 25% Y", "family": "dipole layers between amorphous silica and largely crystalline hafnia", "design": {"dopant": "Y", "codopant": "Zr", "share": 75}, "added_cations_1e14_per_cm2": {"Y": 1.81, "Zr": 5.44}, "method": "Learned potentials made this structure. NEP89 quenched the two films, and PET-MAD relaxed them, and then, with every mass set to 25 u, melted the middle of the stack at 5000 K, held it at 3200 K for 4.5 ps, cooled it to 1400 K in 9 ps and then to 100 K, and relaxed it. r²SCAN at 500 eV (PAW, Γ point, dipole correction) then relaxed it for up to 12 steps, towards 0.12 eV/Å. Atoms tagged 0 stayed where the potentials put them, and those tagged 2 moved as one body. The undoped stacks' and crystalline oxides' values were calculated beforehand in the DFT code, with the same PAW files. A threshold shift is the vacuum step of a blank, which is the same stack with a layer of HfO₂, less this stack's.", "check_against_measurements": "This method missed its check: for six elements, differences between mean shifts were 0.32 V off, where 0.25 was allowed and predicting no change gives 0.44. That supports a large change's direction, and not its size. The other quantities are unchecked. Measured with Y alone, in other stacks: −0.14 V for 0.1 nm of its oxide, and −0.22 V for 0.7 nm (Zheng et al., IEEE Transactions on Electron Devices, 2022). No measured shift was compared for Zr.", "limits": "There is no silicon channel, gate metal or fixed charge, and the layer was put at the interface by hand. The potentials have no explicit long-range electrostatics. PET-MAD's energies favour large dipoles more than r²SCAN's do, so it probably exaggerates differences between layers. The slab's free faces can set its gap. The melt's height is fixed by an assumed volume for each oxide, which the added thickness mostly repeats.", "note": "This is one small glass. Its step scatters from glass to glass by 0.6 to 1.2 V, depending on the layer, so only the mean of many is a prediction. A state's shares are as the DFT code divides it among the atoms, and another division would give other shares.", "zero_of_the_shifts": "The blank only adds HfO₂ to HfO₂, which should shift nothing, yet its vacuum step lies 0.26 ± 0.05 V from that of the stack with no layer, for an unknown cause. So the zero of these shifts is unsure by about that much, and those from the blank were mostly more negative than the measured ones. This layer's mean shift is negative from the blank and positive from the stack with no layer, so the calculation doesn't show which way it moves a threshold.", "threshold_shift_of_all_cells_V": {"mean": -0.12, "standard_error": 0.061, "cells": 127, "mean_from_the_stack_with_no_layer": 0.141}, "r2SCAN": {"vacuum_step_hafnia_less_silica_eV": -1.335, "slab_gap_eV": 4.278, "highest_filled_state_shares": {"O": 0.95, "Si": 0.0, "Hf": 0.05, "Zr": 0.0, "Y": 0.0}, "lowest_empty_state_shares": {"O": 0.35, "Si": 0.0, "Hf": 0.27, "Zr": 0.38, "Y": 0.0}, "threshold_shift_V": -0.571, "largest_force_left_eV_per_angstrom": 0.087, "dopants": {"Y": {"effective_coordination_number": 5.32, "oxygen_bond_angstrom": 2.305, "share_of_its_oxygens_on_Si": 0.54, "share_of_its_oxygens_on_Hf": 0.46}, "Zr": {"effective_coordination_number": 5.2, "oxygen_bond_angstrom": 2.09, "share_of_its_oxygens_on_Si": 0.4, "share_of_its_oxygens_on_Hf": 0.67}}, "Si_O_Si_bridges": 40, "oxygens_on_one_Si": 16, "O_O_bonds": 0}, "structure_from_the_learned_potentials": {"cell_angstrom": [10.5, 10.5, 30.0], "elements": "O O O O O Si O Si O O O O Si O Si O Si O Si O O O O Si O Si Si Si O Si O O O Si O Si Si O Si Si O O Si O O Si O Si O O O O O O O Si Si O O O O Si O O O O O O Si O O Si O Hf O O O O Hf Hf O O Hf O O Hf O O Hf O Hf O O O O O Hf O Hf O O O O O O O Hf O O O Hf Hf Hf O O Hf O Hf Hf O O O Hf Hf Hf O O O O O O Hf Hf Hf O O Hf O O O O O O Hf O O O O O O O O Zr O Zr Zr Zr Y O O O Y Zr Zr O O O", "tags": "00010111010101100110000000010110111000000010110111001100010111111011110112222121121122112121222212112222122121122112121222111122211211121111121211111111111111111111111", "positions_angstrom": [[1.98, 3.914, 8.248], [7.871, 2.614, 8.366], [5.545, 5.747, 6.87], [4.588, 7.841, 10.33], [4.013, 0.08, 6.29], [5.531, 3.688, 12.75], [3.508, 5.146, 10.645], [1.926, 9.876, 15.745], [9.98, 6.447, 5.489], [1.254, 6.448, 15.171], [4.756, 4.007, 8.638], [8.736, 1.504, 10.598], [0.583, 4.335, 8.978], [6.835, 9.164, 10.536], [3.585, 8.406, 11.483], [0.914, 9.46, 9.228], [7.845, 2.907, 6.751], [9.761, 0.272, 16.246], [1.974, 0.014, 9.851], [8.814, 4.104, 6.23], [8.344, 1.584, 5.916], [6.611, 7.559, 8.548], [1.002, 4.284, 5.835], [5.262, 9.753, 6.906], [1.362, 9.98, 6.714], [8.335, 0.04, 6.438], [10.143, 5.045, 6.329], [9.869, 0.534, 11.275], [5.351, 8.254, 6.283], [6.382, 1.539, 14.742], [0.874, 0.884, 10.713], [2.798, 0.661, 8.542], [9.653, 6.415, 16.971], [8.022, 8.583, 11.483], [6.577, 2.748, 13.625], [9.176, 7.733, 6.127], [5.084, 4.227, 7.068], [10.095, 8.07, 7.424], [2.203, 3.553, 6.66], [0.196, 9.522, 7.779], [6.27, 3.27, 6.5], [4.989, 9.603, 8.493], [10.166, 6.644, 15.402], [9.394, 0.018, 7.693], [3.447, 9.267, 15.676], [4.864, 4.491, 10.141], [2.123, 1.965, 6.355], [2.123, 5.71, 11.268], [9.808, 0.846, 12.844], [6.114, 5.527, 10.172], [6.756, 10.362, 6.778], [8.835, 9.25, 5.509], [1.754, 5.011, 12.652], [4.477, 8.611, 12.833], [10.26, 2.956, 9.151], [2.582, 0.539, 6.943], [6.294, 7.138, 7.0], [2.979, 9.818, 10.909], [7.734, 7.048, 6.319], [7.599, 0.488, 14.663], [6.682, 4.968, 12.59], [7.4, 5.447, 11.136], [8.092, 6.916, 11.312], [3.735, 6.083, 15.101], [8.334, 4.211, 10.571], [10.331, 5.324, 7.931], [5.258, 3.288, 11.2], [0.927, 5.264, 10.256], [8.739, 2.844, 9.711], [4.223, 3.929, 13.604], [3.7, 4.014, 6.252], [5.751, 8.561, 9.492], [2.012, 0.752, 16.671], [1.854, 7.224, 22.984], [5.352, 0.541, 24.511], [0.104, 0.854, 22.685], [5.35, 3.348, 24.449], [3.335, 5.059, 20.088], [8.855, 1.974, 22.979], [9.918, 8.991, 17.357], [6.008, 9.213, 16.31], [1.852, 0.541, 24.506], [1.799, 6.231, 19.428], [5.274, 7.362, 20.822], [5.355, 8.601, 24.458], [5.355, 7.225, 22.988], [3.393, 7.53, 18.998], [1.901, 10.096, 20.578], [3.605, 9.89, 24.083], [1.796, 7.612, 20.94], [0.105, 9.892, 24.081], [0.179, 5.14, 19.962], [3.603, 0.856, 22.691], [8.854, 5.789, 24.509], [5.349, 5.788, 24.511], [7.108, 8.633, 22.506], [3.95, 3.114, 20.122], [0.103, 6.108, 22.689], [6.75, 7.365, 16.816], [5.802, 9.79, 20.159], [1.852, 5.788, 24.504], [3.603, 6.108, 22.689], [1.85, 3.348, 24.444], [7.103, 6.109, 22.696], [8.75, 3.146, 16.206], [3.597, 3.378, 22.494], [0.101, 4.637, 24.074], [5.399, 1.946, 20.885], [0.103, 8.628, 22.503], [0.124, 10.25, 18.78], [10.341, 3.174, 20.182], [3.6, 4.638, 24.075], [5.352, 1.974, 22.982], [8.854, 2.023, 20.852], [0.445, 2.439, 18.363], [7.105, 9.891, 24.087], [5.108, 0.559, 14.516], [1.852, 1.973, 22.975], [7.132, 0.913, 20.332], [1.857, 8.599, 24.453], [8.852, 3.35, 24.448], [0.098, 3.379, 22.49], [0.1, 9.016, 20.464], [2.454, 4.737, 14.426], [1.931, 0.876, 18.914], [1.335, 8.663, 16.729], [7.102, 3.382, 22.496], [7.104, 0.859, 22.698], [8.855, 8.6, 24.461], [7.06, 1.514, 18.518], [6.989, 6.511, 19.152], [7.102, 4.639, 24.08], [4.977, 6.04, 19.217], [3.678, 8.987, 20.33], [5.496, 4.075, 18.997], [8.858, 0.542, 24.508], [7.191, 8.293, 20.315], [8.536, 9.847, 20.481], [3.511, 2.15, 18.496], [8.947, 7.285, 20.803], [1.809, 2.333, 20.595], [3.612, 8.632, 22.501], [0.167, 7.65, 18.94], [8.855, 7.227, 22.989], [2.37, 7.306, 11.535], [2.138, 5.755, 17.576], [7.09, 5.245, 16.799], [1.044, 10.045, 14.431], [6.06, 2.282, 16.163], [9.578, 8.226, 15.31], [7.713, 8.973, 13.045], [9.377, 9.442, 11.126], [2.974, 7.177, 16.487], [3.547, 10.115, 18.652], [5.901, 9.044, 14.216], [9.058, 6.096, 18.923], [0.046, 2.28, 16.394], [7.58, 4.872, 14.742], [4.953, 6.802, 17.356], [1.31, 3.351, 15.362], [9.389, 5.72, 14.365], [4.587, 0.46, 16.883], [7.183, 3.362, 17.694], [9.434, 10.084, 14.298], [6.675, 7.157, 14.85], [8.119, 8.372, 18.132], [8.672, 4.07, 18.977]]}, "structure_after_r2SCAN": {"cell_angstrom": [10.5, 10.5, 30.0], "elements": "O O O O O Si O Si O O O O Si O Si O Si O Si O O O O Si O Si Si Si O Si O O O Si O Si Si O Si Si O O Si O O Si O Si O O O O O O O Si Si O O O O Si O O O O O O Si O O Si O Hf O O O O Hf Hf O O Hf O O Hf O O Hf O Hf O O O O O Hf O Hf O O O O O O O Hf O O O Hf Hf Hf O O Hf O Hf Hf O O O Hf Hf Hf O O O O O O Hf Hf Hf O O Hf O O O O O O Hf O O O O O O O O Zr O Zr Zr Zr Y O O O Y Zr Zr O O O", "tags": "00010111010101100110000000010110111000000010110111001100010111111011110112222121121122112121222212112222122121122112121222111122211211121111121211111111111111111111111", "positions_angstrom": [[1.98, 3.914, 8.248], [7.871, 2.614, 8.366], [5.545, 5.747, 6.87], [4.524, 7.796, 10.243], [4.013, 0.08, 6.29], [5.622, 3.574, 12.723], [3.507, 5.097, 10.653], [2.175, 9.712, 15.66], [9.98, 6.447, 5.489], [1.389, 6.29, 15.191], [4.756, 4.007, 8.638], [8.755, 1.519, 10.641], [0.583, 4.335, 8.978], [6.778, 9.129, 10.575], [3.534, 8.332, 11.417], [0.914, 9.46, 9.228], [7.845, 2.907, 6.751], [10.029, 0.078, 16.238], [1.979, 0.008, 9.845], [8.814, 4.104, 6.23], [8.344, 1.584, 5.916], [6.611, 7.559, 8.548], [1.002, 4.284, 5.835], [5.262, 9.753, 6.906], [1.362, 9.98, 6.714], [8.335, 0.04, 6.438], [10.143, 5.045, 6.329], [9.892, 0.529, 11.284], [5.351, 8.254, 6.283], [6.642, 1.377, 14.67], [0.88, 0.892, 10.68], [2.798, 0.661, 8.542], [9.742, 6.199, 16.884], [7.967, 8.577, 11.538], [6.669, 2.577, 13.522], [9.176, 7.733, 6.127], [5.084, 4.227, 7.068], [10.095, 8.07, 7.424], [2.203, 3.553, 6.66], [0.196, 9.522, 7.779], [6.27, 3.27, 6.5], [4.989, 9.603, 8.493], [10.295, 6.482, 15.333], [9.394, 0.018, 7.693], [3.704, 9.086, 15.553], [4.873, 4.464, 10.151], [2.123, 1.965, 6.355], [2.122, 5.651, 11.272], [9.978, 0.791, 12.858], [6.102, 5.524, 10.224], [6.756, 10.362, 6.778], [8.835, 9.25, 5.509], [1.834, 4.945, 12.674], [4.433, 8.435, 12.761], [10.26, 2.956, 9.151], [2.582, 0.539, 6.943], [6.294, 7.138, 7.0], [2.963, 9.782, 10.903], [7.734, 7.048, 6.319], [8.042, 0.64, 14.702], [6.763, 4.854, 12.596], [7.413, 5.429, 11.148], [8.077, 6.91, 11.344], [3.896, 6.071, 14.988], [8.353, 4.22, 10.542], [10.331, 5.324, 7.931], [5.291, 3.237, 11.171], [0.907, 5.213, 10.288], [8.745, 2.837, 9.71], [4.341, 3.805, 13.619], [3.7, 4.014, 6.252], [5.727, 8.542, 9.488], [2.291, 0.564, 16.607], [2.11, 6.965, 22.909], [5.608, 0.282, 24.437], [0.36, 0.595, 22.61], [5.607, 3.089, 24.375], [3.589, 4.818, 20.009], [9.111, 1.714, 22.904], [10.147, 8.814, 17.309], [6.216, 8.958, 16.311], [2.108, 0.282, 24.432], [2.056, 5.975, 19.361], [5.527, 7.103, 20.732], [5.612, 8.342, 24.383], [5.611, 6.966, 22.913], [3.619, 7.299, 18.916], [2.178, 9.832, 20.504], [3.861, 9.63, 24.008], [2.034, 7.343, 20.87], [0.362, 9.632, 24.006], [0.445, 4.885, 19.891], [3.86, 0.596, 22.617], [9.11, 5.529, 24.434], [5.605, 5.528, 24.436], [7.364, 8.374, 22.432], [4.207, 2.878, 20.07], [0.36, 5.848, 22.614], [7.012, 7.132, 16.746], [6.053, 9.541, 20.114], [2.108, 5.528, 24.43], [3.86, 5.849, 22.614], [2.106, 3.089, 24.369], [7.359, 5.85, 22.621], [9.007, 2.986, 16.194], [3.853, 3.118, 22.419], [0.357, 4.378, 23.999], [5.654, 1.696, 20.817], [0.36, 8.369, 22.428], [0.372, 10.023, 18.756], [10.585, 2.931, 20.108], [3.856, 4.379, 24.0], [5.609, 1.714, 22.908], [9.096, 1.775, 20.767], [0.693, 2.193, 18.309], [7.361, 9.632, 24.012], [5.486, 0.268, 14.474], [2.109, 1.714, 22.901], [7.381, 0.675, 20.254], [2.113, 8.34, 24.378], [9.108, 3.09, 24.373], [0.355, 3.12, 22.416], [0.369, 8.754, 20.398], [2.604, 4.648, 14.408], [2.198, 0.636, 18.855], [1.59, 8.517, 16.672], [7.358, 3.123, 22.422], [7.36, 0.599, 22.623], [9.112, 8.341, 24.386], [7.214, 1.258, 18.428], [7.25, 6.261, 19.049], [7.358, 4.379, 24.005], [5.237, 5.796, 19.123], [3.955, 8.742, 20.256], [5.761, 3.837, 18.97], [9.115, 0.283, 24.434], [7.453, 8.058, 20.22], [8.783, 9.599, 20.428], [3.785, 1.907, 18.451], [9.2, 7.031, 20.726], [2.065, 2.076, 20.529], [3.868, 8.372, 22.427], [0.425, 7.402, 18.842], [9.111, 6.968, 22.914], [2.305, 7.258, 11.478], [2.401, 5.499, 17.497], [7.22, 4.965, 16.692], [1.242, 9.891, 14.379], [6.255, 2.121, 16.082], [9.741, 8.07, 15.274], [7.636, 8.93, 13.1], [9.33, 9.444, 11.185], [3.176, 7.013, 16.489], [3.823, 9.877, 18.586], [5.787, 8.671, 14.238], [9.318, 5.863, 18.878], [0.289, 2.094, 16.34], [7.806, 4.586, 14.678], [5.199, 6.583, 17.288], [1.513, 3.213, 15.321], [9.538, 5.58, 14.265], [4.918, 0.271, 16.884], [7.406, 3.144, 17.641], [9.608, 9.974, 14.269], [6.804, 6.922, 14.797], [8.354, 8.191, 18.104], [8.906, 3.844, 18.93]]}, "run_times": ["melt and quench of 2 cells with the learned potential PET-MAD, 64 runs (167 atoms): 2,131 to 6,857 s each on 4 vCPUs (AMD EPYC, Intel Xeon).", "r²SCAN relaxation, 127 runs (167 atoms): 118 to 1,053 s each on 16 vCPUs (AMD EPYC, Intel Xeon).", "HSE06 single point, 4 runs (167 atoms): 379 to 1,100 s each on 16 vCPUs (AMD EPYC)."]}